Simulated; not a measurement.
{"formula": "GaN", "space_group": "P6_3mc", "property": "an insulator's optical gap, which is its quasiparticle gap less the exciton's binding", "method": {"name": "G₀W₀ with the Wannier–Mott model, starting from the crystal as relaxed in r²SCAN", "program": "dft", "as_run": ["Optical gap by G₀W₀, with the Wannier–Mott model in place of the Bethe–Salpeter equation, in the DFT code, from r²SCAN's states on its structure from r²SCAN. Spin–orbit coupling, phonons and the ions' screening are left out."], "by_quantity": ["optical gap: G₀W₀ and the Wannier–Mott model, for the lowest exciton, which may be dark or indirect; with the binding by the Wannier–Mott model"], "in_general": "The lowest singlet exciton's binding energy is taken off G₀W₀'s gap from r²SCAN, which copper can make 1 eV too low. Spin–orbit coupling, phonons and the ions' screening are left out. The result missed 45 measured optical gaps above 3 eV by 0.4 eV on average, against HSE06's 0.8. It was 0.3 eV too high in d⁰ and f⁰ oxides under 5 eV, probably partly because our basis is incomplete, and averaged 0.3 too low above 5 eV. The DFT code calculates the quasiparticle levels and solves the equation. Our own scripts extrapolate both in k-points and basis, subtract the binding from the gap, and use the Wannier–Mott formula for an exciton that is too wide.", "caveats": ["No parameter was fitted to measurement, but r²SCAN is G₀W₀'s usual start here because it came nearest to measured gaps in tests, which may have included this crystal."]}, "notes": ["Optical gap by G₀W₀, with the Wannier–Mott model in place of the Bethe–Salpeter equation, in the DFT code, from r²SCAN's states on its structure from r²SCAN. Spin–orbit coupling, phonons and the ions' screening are left out."], "structure": {"cell": {"a": 3.183, "c": 5.183}, "sites": [["Ga", "2b", "1/3", "2/3", 0], ["N", "2b", "1/3", "2/3", 0.3769]], "relaxed_in": "r²SCAN", "starting_structure": "a calculated one from the Materials Project"}, "values": {"optical_gap_by_G₀W₀_and_the_Wannier–Mott_model_in_eV": "3.44 (with the binding by the Wannier–Mott model)", "energy_of_the_lowest_direct_exciton_by_G₀W₀_and_the_Wannier–Mott_model_in_eV": 3.44, "excess_of_the_least_direct_gap_over_the_band_gap_by_G₀W₀_before_the_exciton_in_eV": 0, "binding_energy_of_the_exciton_that_the_optical_gap_counts_in_eV": "0.06 (by the Wannier–Mott model)", "band_gap_by_G₀W₀_before_the_exciton_in_eV": 3.5, "is_found_to_have_a_dark_or_weak_lowest_exciton_with_no_bright_line_within_0.4_eV_(counted_as_no_if_its_brightness_isn't_calculated)": false}, "notes_on_the_results": {"notes": ["Band gap by G₀W₀: 3.50 eV, direct, at Γ.", "The bands' curvature at r²SCAN's least direct gap suggests an exciton with a radius of 22 Å, too wide for the equation's k-meshes, so the equation wasn't tried. The Wannier–Mott model stands in, with r²SCAN's masses and an electronic permittivity of 5.42 by perturbation theory. It gives a binding energy of 0.06 eV. The exciton's brightness isn't calculated.", "Optical gap: 3.44 eV, with a numerical error of about 0.07 eV."], "on_the_method": {"caveats": ["The bands' curvature at r²SCAN's least direct gap suggests an exciton with a radius of 22 Å, too wide for the equation's k-meshes, so the equation wasn't tried. The Wannier–Mott model stands in, with r²SCAN's masses and an electronic permittivity of 5.42 by perturbation theory. It gives a binding energy of 0.06 eV."], "uncertainty_of_the_calculation": {"optical gap": "0.07 eV"}}}, "run_times": {"this_calculation": ["G₀W₀@r²SCAN quasiparticle energies with their ground state, 6 runs (4 atoms): from 13 s (18 k-points, 121 bands, 100 eV screening cutoff) to 13 min (18 k-points, 852 bands, 400 eV screening cutoff) on 4 vCPUs (Intel Xeon), summing to 20 min.", "r²SCAN single point with band energies, 2 runs (4 atoms): 7 s (245 k-points, bands at 25 k-points) and 16 s (1,008 k-points, bands at 53 k-points) on 4 vCPUs (Intel Xeon).", "r²SCAN DFPT permittivity and Born charges with their ground state (4 atoms, 600 k-points, 600-point k-mesh for the field's response in a reduced basis, 3,240-point k-mesh for the sum of the electric susceptibility): 2.9 min on 4 vCPUs (Intel Xeon).", "Together these used 95 vCPU-minutes."]}}